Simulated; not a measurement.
{"formula": "VBO3", "space_group": "R-3c", "property": "relaxed structure and ground state", "method": {"name": "optB86b-vdW", "program": "VASP 6.6.1", "in_general": "The crystal is relaxed with density functional theory in VASP, a plane-wave PAW code, using optB86b-vdW, a nonlocal van der Waals functional, with spin. DFT starts from a learned potential's guess (PET-MAD or PET-OMat) where that lies near the starting structure, and from the starting structure too where the guess goes far. A few collinear magnetic orders are tried wherever a moment survives, and the relaxation keeps the starting symmetry unless such an order lowers it. All this is at 0 K, for perfectly ordered crystals, without zero-point energy, spin–orbit coupling or a Hubbard U. VASP gives the energies, forces and stresses, and our own optimiser moves the atoms and the cell, with the stress corrected for the finite cutoff.", "caveats": ["This functional's exchange is a GGA's, which makes a magnetic insulator's gap far too narrow, or closes it. In our test rev-vdW-DF2 gave NiCl₂ 1.0 eV, where HSE06 gave 4.2.", "The ground state's runs didn't search the filling of the open d or f shell, so a state of lower energy, perhaps with a gap, may have been missed."]}, "notes": ["This functional's exchange is a GGA's, which makes a magnetic insulator's gap far too narrow, or closes it. In our test rev-vdW-DF2 gave NiCl₂ 1.0 eV, where HSE06 gave 4.2."], "values": {"volume_Å3_per_atom": 8.92, "density_g_per_cm3": 4.09, "formation_energy_eV_per_atom": -2.472, "band_gap_eV": 0.0, "magnetic_order": "ferromagnetic", "net_spin_moment_μB_per_formula_unit": 2.0, "largest_atomic_spin_moment_μB": 1.58}, "structure": {"cell": {"a": 4.622, "c": 14.464}, "sites": [["V", "6b", 0, 0, 0], ["B", "6a", 0, 0, 0.25], ["O", "18e", 0.3001, 0, 0.25]], "relaxed_in": "optB86b-vdW", "starting_structure": "a measured one from the Crystallography Open Database", "before_relaxation": {"space_group": "R-3c", "cell": {"a": 4.62, "c": 14.509}, "sites": [["V", "6b", 0, 0, 0], ["B", "6a", 0, 0, 0.25], ["O", "18e", 0.3003, 0, 0.25]]}}, "measured": ["Measured at an unlisted temperature: a = 4.620 Å and c = 14.509 Å (Huppertz and Haberer, Zeitschrift für Naturforschung B 63, 713, 2008; COD 7209472). That crystal was made under high pressure. The relaxed volume is 0.2% smaller. In the measured cell, the relaxed fractional coordinates put every atom within 0.01 Å of its measured place."], "notes_on_the_results": {"notes": ["Relaxed VBO₃: space group R-3c, 10 atoms in the primitive cell, 8.92 Å³ per atom, 4.09 g/cm³", "Neighbours: V has 6 O at 2.02 Å [VO₆ octahedron]. B has 3 O at 1.39 Å. O has 1 B at 1.39 Å and 2 V at 2.02 Å. The shortest V–V distance is 3.60 Å.", "Formation energy: −2.472 eV per atom, from bcc V (space group Im-3m), α-rhombohedral B (space group R-3m) and O₂ molecules.", "Magnetism: ferromagnetic, with a net moment of 2.00 μB per formula unit (μ₀M = 0.523 T). The moments within atomic spheres, whose radii are about 0.4 of each atom's shortest bond and so grow with it, are V 1.58 μB.", "This is the lowest state found from eight collinear starts. On the structure relaxed from parallel spins, rougher runs with fewer k-points give the states these energies in meV per V, by the share of V–V pairs that are opposed: parallel, 0; 1/6 at 3.60 Å and 1/3 at 4.62 Å, +23; 1/3 at 3.60 Å and 2/3 at 4.62 Å, +46; half at 3.60 Å and 2/3 at 4.62 Å, +58; all at 3.60 Å and none at 4.62 Å, +113. With each relaxed and with the full k-points, the best other state of short period lies 44 meV per V higher. An order that turns over less often, as with two layers up and two down, or unevenly, as with one spin in four, lies closer to parallel spins, at +22 meV per V with the full k-points, but isn't counted as the best other state. The list leaves out further states, from +63 up.", "The V ions lie on a symmetry axis with their d level partly filled, and no run started from a Jahn–Teller distortion that alternates from ion to ion. So optB86b-vdW could have missed a gap that needs such a distortion, or an order of the orbitals or charges.", "Band gap (optB86b-vdW): none, so it is a metal. The density of states at the Fermi level, averaged over about 0.1 eV, is 0.38 per eV per atom. Its spin polarisation is 100%, in favour of the majority spin. It is a half-metal: the minority spin has a gap of 3.98 eV, with the Fermi level 2.77 eV above the gap's lower edge."]}, "run_times": {"this_calculation": ["The learned potential PET-OMat, first guess at the structure, which DFT may not use (10 atoms): 8 s on 4 vCPUs (AMD EPYC).", "VASP, optB86b-vdW single point, 8 runs (10 atoms): from 25 s (196 k-points, light settings) to 2.9 min (675 k-points, spin-polarised) on 16 vCPUs, summing to 11 min.", "VASP, optB86b-vdW single point, 7 runs (spin-polarised): from 71 s (20 atoms, 98 k-points, light settings) to 29 min (40 atoms, 216 k-points) on 32 vCPUs, summing to 50 min.", "The learned potential PET-OMat, finite-difference Hessian to precondition DFT's relaxation, 4 runs: from 8 s (10 atoms) to 14 s (20 atoms) on 4 vCPUs, summing to 42 s.", "VASP, optB86b-vdW relaxation (10 atoms, 245 k-points, spin-polarised, 4 steps): 7.4 min on 16 vCPUs (AMD EPYC).", "VASP, optB86b-vdW relaxation, 3 runs (spin-polarised): from 11 min (20 atoms, 120 k-points, 3 steps) to 40 min (40 atoms, 72 k-points, 4 steps) on 32 vCPUs, summing to 64 min.", "VASP, optB86b-vdW single point with band energies (10 atoms, 864 k-points, bands at 174 k-points, spin-polarised): 4.1 min on 16 vCPUs (AMD EPYC).", "Together these used 67 vCPU-hours."]}}